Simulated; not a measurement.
{"formula": "La3CuSn2", "space_group": "Pnma", "property": "relaxed structure and formation energy", "method": {"name": "r²SCAN", "program": "dft", "known_error": "On alloys and other crystals with few anions or none in our tests, it missed measured formation enthalpies by 0.05 eV per atom and volumes by 1.5% on average. Its competing phases and elements may have used any of our builds. Put on one zero, their energies agreed within 0.13 meV per atom in nine of ten, but about one magnetic run in fifty ended in another state."}, "notes": ["A learned potential took the relaxation's first steps, and DFT finished it. No distortion of lower symmetry was looked for, except any that an order of spins or orbitals brings, so the crystal may be unstable against one.", "The values with spin–orbit coupling rest on a further run, with no atom moved and the spins started along c. All the others leave it out.", "The hull is built from a list of measured and predicted phases of these elements, in the same method. Most of those were relaxed by a learned potential and then loosely by DFT, which in a few left the potential's cell as it was.", "In our tests the cohesive energies of 22 transition metals missed by 0.4 eV per atom on average, and a compound carries its elements' errors in proportion.", "The states at the Fermi level are averaged over about 0.1 eV.", "A label such as La1 counts that element's sites, in the structure's order.", "The formation energy is relative to double hcp La, fcc Cu and grey Sn.", "Our list of phases has no other structure of this formula, so none was compared.", "r²SCAN puts grey tin, the reference for Sn, about 0.1 eV per atom too far below white tin, the metal (against the real difference in Mehl et al., arXiv:2010.07168). So a metal's formation energy can be about 0.1 eV too high for each Sn atom, as our fit to measured intermetallics also finds, with a wide scatter. That changes its energy above the hull only where elemental Sn is a competing phase.", "r²SCAN can give a metal moments that are too large, or that the real one lacks, and can choose the wrong order."], "structure": {"cell": {"a": 12.741, "b": 4.586, "c": 12.481}, "sites": [["La", "4c", 0.0529, 0.25, 0.1254], ["La", "4c", 0.2137, 0.25, 0.8026], ["La", "4c", 0.3759, 0.25, 0.0619], ["Cu", "4c", 0.1288, 0.25, 0.3711], ["Sn", "4c", 0.3055, 0.25, 0.4977], ["Sn", "4c", 0.476, 0.25, 0.8181]], "relaxed_in": "r²SCAN", "before_relaxation": {"source": "a calculated one from the Alexandria database", "space_group": "Pnma", "cell": {"a": 12.745, "b": 4.611, "c": 12.402}, "sites": [["La", "4c", 0.0534, 0.25, 0.1255], ["La", "4c", 0.218, 0.25, 0.8006], ["La", "4c", 0.3754, 0.25, 0.0599], ["Cu", "4c", 0.1277, 0.25, 0.37], ["Sn", "4c", 0.3072, 0.25, 0.4978], ["Sn", "4c", 0.4808, 0.25, 0.8153]]}}, "values": {"formation_energy_eV_per_atom": -0.736, "energy_above_hull_meV_per_atom": 25, "cohesive_energy_eV_per_atom": 4.44, "band_gap_eV": 0.0, "states_at_fermi_level_per_eV_per_atom": 0.43, "unenhanced_sommerfeld_coefficient_mJ_per_K2_per_mol_of_atoms": 1.01, "density_g_per_cm3": 6.54, "volume_Å3_per_atom": 30.38, "magnetic_order": "ferromagnetic", "kind_of_order_is_decided_in_this_method": true, "net_moment_μB_per_formula_unit": 1.91, "formation_energy_with_spin_orbit_eV_per_atom": -0.739, "band_gap_with_spin_orbit_eV": 0.0, "states_at_fermi_level_with_spin_orbit_per_eV_per_atom": 0.44, "dimensions_of_bonding": 3, "is_polar": false, "nearest_neighbours_Å": {"Cu–Sn": 2.73, "La–Cu": 3.16, "La–Sn": 3.3}, "neighbours": {"La1": "1 Cu at 3.22 Å, 5 Sn (2 at 3.32, 2 at 3.34 and 1 at 3.51 Å) and 5 La (2 at 4.11, 1 at 4.19 and 2 at 4.20 Å)", "La2": "2 Cu at 3.16 Å, 5 Sn (3 at 3.35, 1 at 3.38 and 1 at 3.98 Å) and 3 La (1 at 3.84 and 2 at 3.95 Å)", "La3": "5 Sn (1 at 3.30, 2 at 3.33 and 2 at 3.35 Å), 3 Cu (2 at 3.31 and 1 at 3.33 Å) and 6 La at 3.84 to 4.20 Å", "Cu": "3 Sn (2 at 2.73 and 1 at 2.75 Å) and 6 La at 3.16 to 3.33 Å", "Sn1": "1 Cu at 2.75 Å and 8 La (7 at 3.32 to 3.51 and 1 at 3.98 Å)", "Sn2": "2 Cu at 2.73 Å (114° apart) and 7 La at 3.30 to 3.38 Å"}, "lowest_mixture_of_other_formulas": [{"formula": "La4Sn3", "space_group": "I-43d", "share_of_atoms": 0.778, "formation_energy_eV_per_atom": -0.931, "structure_is_by_analogy": true}, {"formula": "LaCu2", "space_group": "P6/mmm", "share_of_atoms": 0.111, "formation_energy_eV_per_atom": -0.195, "structure_is_from": "the Materials Project"}, {"formula": "LaCu5", "space_group": "P6/mmm", "share_of_atoms": 0.111, "formation_energy_eV_per_atom": -0.137, "structure_is_from": "the Materials Project"}], "energy_above_that_mixture_meV_per_atom": 25}, "notes_on_the_results": {"notes": ["The relaxed crystal is itself among the listed phases, one from Alexandria."]}, "run_times": {"relaxation_and_ground_state": ["The learned potential PET-MAD, first guess at the structure, which DFT may not use (24 atoms): 16 s on 4 vCPUs (AMD EPYC).", "r²SCAN single point (24 atoms, 12 k-points, spin-polarised): 41 s on 4 vCPUs (Intel Xeon).", "r²SCAN single point, 37 runs: from 18 s (24 atoms, 84 k-points, light settings) to 15 min (48 atoms, 54 k-points, spin-polarised, light settings) on 16 vCPUs, summing to 2.1 h.", "r²SCAN relaxation, 2 runs (24 atoms, 72 k-points, spin-polarised, 7 steps): 1.7 to 2.3 min each on 16 vCPUs.", "r²SCAN single point with band energies (24 atoms, 126 k-points, bands at 81 k-points, spin-polarised): 90 s on 16 vCPUs (AMD EPYC).", "r²SCAN single point with density of states (24 atoms, 32 k-points, 256-point k-mesh for the density of states, spin-polarised): 52 s on 16 vCPUs (AMD EPYC).", "r²SCAN+SOC single point with density of states (24 atoms, 32 k-points, 256-point k-mesh for the density of states): 3.7 min on 16 vCPUs (AMD EPYC).", "Together these used 37 vCPU-hours."]}}